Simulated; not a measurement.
{"formula": "Ru5Si3", "space_group": "P6_3/mcm", "property": "Bader charges", "method": {"name": "r²SCAN, with Bader's analysis of the density", "program": "our DFT code", "known_error": "In our tests on over 100 crystals, our DFT code's and VASP's mean charges of an element differed by 0.01 e in the median, and by about 0.3 e at most, in perchlorates, where our DFT code's match a calculation with all the electrons."}, "notes": ["Sites are numbered by element in the order of the structure's list, and are given only where an element's atoms differ by 0.05 e or more.", "A Bader charge is not an oxidation state: in a salt it's usually smaller, and in an alloy it also counts how the atoms share the space.", "Our own script averages the atoms' charges, and gives any maximum of the density on a bond between two like atoms of a non-metal or metalloid to those atoms.", "Electrons between the atoms, as in an electride, count as an atom's unless the density has a maximum there."], "caution": "The crystal's structure or ground state is in some doubt; see the notes after the results.", "structure": {"cell": {"a": 6.847, "c": 5.187}, "sites": [["Ru", "4d", "1/3", "2/3", 0], ["Ru", "6g", 0.2512, 0, 0.25], ["Si", "6g", 0.6031, 0, 0.25]], "relaxed_in": "r²SCAN", "starting_structure": "a calculated one from the Alexandria database"}, "values": {"mean_charges_e": {"Ru": -0.45, "Si": 0.76}, "charges_of_unlike_sites_e": {"Ru1": -0.55, "Ru2": -0.39}, "mean_basin_volumes_Å3": {"Ru": 15.4, "Si": 9.5}}, "ground_state": {"method": "r²SCAN", "program": "our DFT code", "energy_above_hull_meV_per_atom": 68, "magnetic_order": "none"}, "notes_on_the_results": {"notes": ["The remaining notes are on the crystal's structure and ground state.", "Another structure of this formula, one from the Materials Project in space group Pbam, lies 30 meV per atom below the crystal."]}, "run_times": {"this_property": ["Our DFT code, r²SCAN single point with Bader charges (16 atoms, 640 k-points): 73 s on 4 vCPUs (AMD EPYC)."]}}